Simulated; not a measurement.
{"formula": "Cu3VTeS3", "space_group": "R3m", "property": "relaxed structure and formation energy", "method": {"name": "r²SCAN", "program": "dft", "known_error": "On compounds other than oxides and halides in our tests, it missed measured formation enthalpies by 0.06 eV per atom and volumes by 1.6% on average. Its competing phases and elements may have used any of our builds. Put on one zero, their energies agreed within 0.13 meV per atom in nine of ten, but about one magnetic run in fifty ended in another state."}, "notes": ["A learned potential took the relaxation's first steps, and DFT finished it. No distortion of lower symmetry was looked for, except any that an order of spins or orbitals brings, so the crystal may be unstable against one.", "The values with spin–orbit coupling rest on a further run, with no atom moved. All the others leave it out.", "The hull is built from a list of measured and predicted phases of these elements, in the same method. Most of those were relaxed by a learned potential and then loosely by DFT, which in a few left the potential's cell as it was.", "In our tests the cohesive energies of 22 transition metals missed by 0.4 eV per atom on average, and a compound carries its elements' errors in proportion.", "The formation energy is relative to fcc Cu, bcc V, trigonal Te and orthorhombic S₈.", "Our list of phases has no other structure of this formula, so none was compared.", "r²SCAN puts Cu's and Ag's filled d levels too high, so such a compound's gap is typically 0.6 to 1.1 eV too narrow, and can close."], "structure": {"cell": {"a": 7.944, "c": 9.149}, "sites": [["Cu", "9b", 0.1622, 0.8378, 0], ["V", "3a", 0, 0, 0.1691], ["Te", "3a", 0, 0, 0.448], ["S", "9b", 0.1829, 0.8171, 0.7537]], "relaxed_in": "r²SCAN", "before_relaxation": {"source": "a calculated one, made by putting other elements into a structure from the Materials Project or the Crystallography Open Database and relaxing it with the learned potential PET-OMat", "space_group": "R3m", "cell": {"a": 7.996, "c": 9.125}, "sites": [["Cu", "9b", 0.1625, 0.8375, 0], ["V", "3a", 0, 0, 0.1689], ["Te", "3a", 0, 0, 0.4509], ["S", "9b", 0.1828, 0.8172, 0.7516]]}}, "values": {"formation_energy_eV_per_atom": -0.617, "energy_above_hull_meV_per_atom": 0, "cohesive_energy_eV_per_atom": 4.05, "band_gap_eV": 0.94, "gap_is_direct": false, "least_direct_gap_eV": 1.36, "density_g_per_cm3": 4.64, "volume_Å3_per_atom": 20.84, "magnetic_order": "none", "formation_energy_with_spin_orbit_eV_per_atom": -0.615, "band_gap_with_spin_orbit_eV": 0.88, "least_direct_gap_with_spin_orbit_eV": 1.35, "dimensions_of_bonding": 3, "is_polar": true, "nearest_neighbours_Å": {"V–S": 2.2, "Cu–S": 2.27, "V–Te": 2.55}, "neighbours": {"Cu": "3 S (1 at 2.27 and 2 at 2.30 Å), 1 Te at 2.58 Å and 2 V at 2.72 and 2.79 Å [CuS₃Te tetrahedron, angles 103 to 114°]", "V": "3 S at 2.20 Å, 1 Te at 2.55 Å and 6 Cu (3 at 2.72 and 3 at 2.79 Å) [VS₃Te tetrahedron]", "Te": "1 V at 2.55 Å and 3 Cu at 2.58 Å", "S": "1 V at 2.20 Å and 3 Cu (1 at 2.27 and 2 at 2.30 Å)"}, "shortest_distances_of_other_pairs_Å": {"Cu–Cu": 3.82}, "lowest_mixture_of_other_formulas": [{"formula": "Cu3VS4", "space_group": "P-43m", "share_of_atoms": 0.625, "formation_energy_eV_per_atom": -0.718, "structure_is_from": "the Materials Project"}, {"formula": "CuTe", "space_group": "C2/m", "share_of_atoms": 0.208, "formation_energy_eV_per_atom": -0.091, "structure_is_from": "our own calculations"}, {"formula": "V3S4", "space_group": "C2/m", "share_of_atoms": 0.109, "formation_energy_eV_per_atom": -1.304, "structure_is_from": "the Materials Project"}, {"formula": "Cu7Te4", "space_group": "P-3m1", "share_of_atoms": 0.057, "formation_energy_eV_per_atom": -0.081, "structure_is_from": "OQMD"}], "energy_above_that_mixture_meV_per_atom": -3}, "notes_on_the_results": {"notes": ["Through its 1 Te and 3 S, Cu shares edges with 2 V, and corners with 8 Cu (Cu–S/Te–Cu 105 to 115°). Through its 1 Te and 3 S, V shares edges with 6 Cu.", "The CuTe in the mixture lies 12 meV per atom below a measured form, which is in space group Pmmn (COD 1526237).", "The relaxed crystal is itself among the listed phases, one from our own calculations.", "No lower state came from starting with parallel spins.", "The band gap is indirect, from the zone-boundary point k = (0, 1, 0.5) to the zone-boundary point k = (0.5, 0, 0.5). The least direct gap lies at a point near k = (0.34, 0.66, 0.18). Here k is in the reciprocal axes of the conventional cell."]}, "run_times": {"relaxation_and_ground_state": ["r²SCAN single point, 5 runs (8 atoms): from 9 s (108 k-points, light settings) to 13 s (108 k-points, spin-polarised, light settings) on 4 vCPUs (AMD EPYC), summing to 55 s.", "r²SCAN relaxation (8 atoms, 128 k-points, 6 steps): 20 s on 4 vCPUs (AMD EPYC).", "r²SCAN single point with band energies, 3 runs (8 atoms, 128 k-points): from 13 s (bands at 30 k-points) to 24 s (bands at 100 k-points) on 4 vCPUs (AMD EPYC), summing to 50 s.", "r²SCAN+SOC single point with band energies (8 atoms, 108 k-points, bands at 10 k-points): 12 s on 16 vCPUs (AMD EPYC).", "Together these used 12 vCPU-minutes."]}}